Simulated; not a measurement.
{"formula": "CH3Cl3Sn", "space_group": "Pnma", "property": "Bader charges", "method": {"name": "r²SCAN+rVV10, with Bader's analysis of the density", "program": "our DFT code", "known_error": "In our tests on over 100 crystals, our DFT code's and VASP's mean charges of an element differed by 0.01 e in the median, and by about 0.3 e at most, in perchlorates, where our DFT code's match a calculation with all the electrons."}, "notes": ["A Bader charge is not an oxidation state: in a salt it's usually smaller, and in an alloy it also counts how the atoms share the space.", "Our own script averages the atoms' charges, and gives any maximum of the density on a bond between two like atoms of a non-metal or metalloid to those atoms.", "The values leave out spin–orbit coupling.", "The remaining notes are on the crystal's structure and ground state.", "In a crystal of molecules, the gap in r²SCAN+rVV10 was typically 35 to 45% narrower than by G₀W₀ in our tests."], "values": {"mean_charges_e": {"Sn": 1.9, "C": -0.45, "H": 0.1, "Cl": -0.58}, "mean_basin_volumes_Å3": {"Sn": 16.5, "C": 13.5, "H": 6.4, "Cl": 33.0}}, "structure": {"cell": {"a": 6.317, "b": 9.497, "c": 10.169}, "sites": [["Sn", "4c", -0.0002, 0.25, 0.0249], ["C", "4c", 0.1647, 0.25, 0.477], ["H", "4c", 0.115, 0.25, 0.3746], ["H", "8d", 0.1127, 0.1555, 0.5278], ["Cl", "4c", 0.197, 0.25, 0.8322], ["Cl", "8d", 0.149, 0.0633, 0.1455]], "relaxed_in": "r²SCAN+rVV10", "starting_structure": "a measured one from the Crystallography Open Database"}, "ground_state": {"method": "r²SCAN+rVV10", "program": "our DFT code", "energy_above_hull_meV_per_atom": 42, "magnetic_order": "none"}, "notes_on_the_results": {"notes": ["The basins leave out 3% of the cell, where the density is under 0.001 electrons per bohr³.", "The remaining notes are on the crystal's structure and ground state.", "Its volume ends 6% smaller than in the measured structure from which it began. The calculation leaves out thermal and zero-point expansion."]}, "run_times": {"this_property": ["Our DFT code, r²SCAN+rVV10 single point with Bader charges (32 atoms, 72 k-points): 15 s on 16 vCPUs (AMD EPYC)."]}}